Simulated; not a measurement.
{"material": "ZrO2 with Ge on 3.12% of the cation sites and uncompensated vacancies on 1.56% of the O sites, stress-free", "series": ["ZrO2 with 1 Ge on cation sites and n uncompensated anion vacancies, in a cell of 32 formula units, stress-free: the number n changes", "Fluorite oxides with 1 Ge on cation sites and 1 uncompensated anion vacancy, in a cell of 32 formula units, stress-free: the host changes", "ZrO2 with 1 X on cation sites and 1 uncompensated anion vacancy, in a cell of 32 formula units, stress-free: the element X changes", "ZrO2 with n Ge on cation sites and 1 uncompensated anion vacancy, in a cell of 32 formula units, stress-free: the number n changes"], "method": "Plane-wave PAW DFT in our DFT code, with static nuclei, in a neutral periodic cell of 32 formula units, Zr31GeO63. Structures were searched with the learned potential PET-MAD, which also proposed the steps, and relaxed on r²SCAN+rVV10's forces at the k-point (¼, ¼, ¼). Values in r²SCAN, PBEsol and LDA are each relaxed again in that functional, on its own lattice, and HSE06's are single points on the r²SCAN+rVV10 structures. Energies, gaps and charges are taken on four k-points that include Γ, after a search for lower electronic states, which also tries spin in the main method, and in the others if the gap is narrow. A gap is between the last filled and the first empty level there, a defect's included. The smooth cutoff is centred at 570 eV, or 510 eV in HSE06. The cell's edges are free and its angles held. The polar phase's long axis is a, its polar and spacer layers alternate along b, and its polar axis is c. Space groups are those of the pure oxides. The starting state was tested for a plateau by relaxing its atoms further, towards 0.001 eV/Å, and then its cell if they moved, and any fall of over 0.5 meV per formula unit was kept. The reversed states and any minimum on a route weren't tested so. The cations are in one fixed quasi-random arrangement. Coordinations are Hoppe's effective ones, with their weighted bond lengths. The dopants' and vacancies' sites aren't searched again in the reversed state, so it can differ in energy. Uniform reversal is a climbing elastic band on which the rows of anions along c are held in step, as is the ions' net shift along a and b. The atoms are otherwise free. A barrier is its top over the starting state. That top wasn't tested for a second unstable direction, so a lower way may lie beside it. The polarisation is half the charge that a reversal moves along c, by Berry phases. Those phases, and the images' and the reversed state's energies, are at (¼, ¼, ¼). The steepest slope is the field along c at which the band's own path would run downhill throughout. Nothing is relaxed in a field, so it only estimates the intrinsic coercive field. Real films switch by nuclei and moving walls, at lower fields. The free path holds no atoms, and its barrier depends on the cell's size. It was searched with PET-MAD, on which its way between the saddles rests. The other methods have only the saddle that is highest in the main one.", "known_errors": ["The checks against measurements give mean differences, for r²SCAN+rVV10 unless another method is named. Our marks were set beforehand. A value's is in brackets, and changes between compositions or stresses have to be within 50% of their size, with 80% going the right way.", "The polarisation by the tetragonal route, against spontaneous ones inferred from Y-doped HfO2 films: 12% off on 3 values (mark 20%). This met our marks.", "That polarisation, against √3 times the remanent one of (111) HfO2 films with Ce, Y or Zr: 2.1 times as large on 5 values (mark 20%); the changes are 46% off; 2 of 2 go the right way. This missed our marks. A remanent value counts only the part of a film that is polar and switches.", "The steepest slope of a uniform reversal's energy against its polarisation, on the route where it's least, against the coercive fields along c of (111) HfO2 films with Ce, Y or Zr: 7.7 times as large on 5 values (mark 50%). This missed our marks. Films switch by nuclei and moving walls.", "Barriers have no measured values. Other dopants weren't checked, nor the effects of vacancies or strain.", "VASP's r²SCAN+rVV10 differs by 4% on 22 barriers (of 74 meV per formula unit on average).", "In undoped crystals, on 24 barriers (of 106 meV per formula unit on average), the differences from the RPA are 5% for r²SCAN+rVV10, 7% for r²SCAN, 5% for PBEsol, 9% for LDA and 12% for HSE06.", "The free path is searched twice, the second time harder, and the lower sound one is kept. ", "Our DFT code warns that the Berry phases' mesh is coarse, but 2×2×4 k-points changed 15 polarisations by 0.3% at most.", "Another quasi-random arrangement of the dopants changed 48 uniform barriers by 11% on average, and 37 meV per formula unit at most."], "doubts": ["Some of these results are doubtful; see the notes after them."], "starting_state": {"r²SCAN+rVV10": {"a_b_c_A": [5.279, 5.053, 5.095], "volume_per_cation_site_A3": 33.98, "by_element": {"Ge": {"coordination": 3.4, "bond_A": 2.013, "bader_charge_e": 1.36}, "Zr": {"coordination": 6.7, "bond_A": 2.143, "bader_charge_e": 2.69}, "O": {"coordination": 3.4, "bond_A": 2.139, "bader_charge_e": -1.34}}, "mean_anion_shifts_from_fluorite_A": {"tetragonal_along_a": 0.354, "polar_along_c": 0.266, "antipolar_along_c": 0.284}}, "gap_eV": {"r²SCAN+rVV10": 2.95, "HSE06": 3.69}}, "uniform_reversal": {"by the tetragonal structure": {"motion": "The threefold oxygens go back through their fluorite sites, and the same layers end polar.", "barrier_meV_per_formula_unit": {"r²SCAN+rVV10": 33.6, "r²SCAN": 32.6, "PBEsol": 34.6, "HSE06": 32.4}, "polarisation_uC_per_cm2": {"r²SCAN+rVV10": 47.3, "r²SCAN": 45.1, "PBEsol": 48.6, "LDA": 50.6}, "steepest_slope_as_a_field_there_and_back_MV_per_cm": {"r²SCAN+rVV10": [11.1, 5.9], "r²SCAN": [11.2, 4.9], "PBEsol": [10.9, 5.4], "LDA": [11.0, 8.6]}, "reversed_state's_energy_meV_per_formula_unit": {"r²SCAN+rVV10": 26.2, "r²SCAN": 25.2, "PBEsol": 24.8, "LDA": 25.2}, "r²SCAN+rVV10": {"tetragonal_minimum": "yes", "anions'_mean_travel_against_the_cations_A": 0.508, "effective_charge_of_an_anion_over_that_travel_e": -2.01, "images": {"charge_switched_uC_per_cm2": [0.0, 6.4, 12.7, 20.1, 26.6, 34.8, 45.9, 57.2, 65.9, 73.1, 78.4, 87.7, 94.7], "energy_meV_per_formula_unit": [0.0, 7.6, 21.5, 26.9, 24.2, 14.6, 6.8, 13.6, 25.3, 32.4, 33.7, 29.8, 26.2], "largest_force_left_eV_per_A": 0.08}}, "top": {"r²SCAN+rVV10": {"a_b_c_A": [5.261, 5.083, 5.093], "volume_per_cation_site_A3": 34.04, "by_element": {"Ge": {"coordination": 3.2, "bond_A": 1.989, "bader_charge_e": 1.33}, "Zr": {"coordination": 6.3, "bond_A": 2.133, "bader_charge_e": 2.69}, "O": {"coordination": 3.2, "bond_A": 2.131, "bader_charge_e": -1.34}}, "mean_anion_shifts_from_fluorite_A": {"tetragonal_along_a": 0.332, "polar_along_c": -0.151, "antipolar_along_c": -0.136}}, "gap_eV": {"r²SCAN+rVV10": 3.1, "HSE06": 3.85}}}, "with the layers changing roles": {"motion": "The spacer layers turn polar as the polar ones turn into spacers. Halfway is the Pbcn structure, or the tetragonal one where the antipolar shift vanishes.", "barrier_meV_per_formula_unit": {"r²SCAN+rVV10": 45.6, "r²SCAN": 44.1, "PBEsol": 43.7, "LDA": 41.1, "HSE06": 43.3}, "polarisation_uC_per_cm2": {"r²SCAN+rVV10": 48.7, "r²SCAN": 46.3, "PBEsol": 49.6, "LDA": 51.8}, "steepest_slope_as_a_field_there_and_back_MV_per_cm": {"r²SCAN+rVV10": [10.6, 7.6]}, "reversed_state's_energy_meV_per_formula_unit": {"r²SCAN+rVV10": 17.7, "r²SCAN": 17.1, "PBEsol": 18.4, "LDA": 19.6}, "no_field": "In r²SCAN, PBEsol and LDA the band takes another way, or is too irregular for one.", "antipolar_shift_near_halfway_A": {"r²SCAN+rVV10": 0.02, "r²SCAN": 0.01, "PBEsol": 0.01, "LDA": 0.01}, "r²SCAN+rVV10": {"anions'_mean_travel_against_the_cations_A": 0.535, "effective_charge_of_an_anion_over_that_travel_e": -1.96, "images": {"charge_switched_uC_per_cm2": [0.0, 6.1, 12.1, 18.3, 25.6, 33.0, 41.3, 52.4, 59.5, 71.6, 71.5, 78.5, 84.8, 91.1, 97.4], "energy_meV_per_formula_unit": [0.0, 4.8, 16.7, 29.3, 36.0, 34.7, 28.5, 30.0, 38.7, 45.4, 45.5, 40.9, 31.6, 22.1, 17.7], "largest_force_left_eV_per_A": 0.07}}, "top": {"r²SCAN+rVV10": {"a_b_c_A": [5.244, 5.099, 5.098], "volume_per_cation_site_A3": 34.08, "by_element": {"Ge": {"coordination": 3.1, "bond_A": 1.986, "bader_charge_e": 1.39}, "Zr": {"coordination": 6.3, "bond_A": 2.135, "bader_charge_e": 2.69}, "O": {"coordination": 3.2, "bond_A": 2.133, "bader_charge_e": -1.35}}, "mean_anion_shifts_from_fluorite_A": {"tetragonal_along_a": 0.306, "polar_along_c": -0.12, "antipolar_along_c": 0.115}}, "gap_eV": {"r²SCAN+rVV10": 2.91, "HSE06": 3.65}}}, "across the cation planes": {"motion": "The threefold oxygens go on through a plane of cations, by the Pbcm structure. That moves charge the opposite way to the other two routes.", "barrier_meV_per_formula_unit": {"r²SCAN+rVV10": 125.7, "r²SCAN": 137.8, "PBEsol": 129.2, "LDA": 125.3, "HSE06": 157.4}, "polarisation_uC_per_cm2": {"r²SCAN+rVV10": 68.4, "r²SCAN": 70.0, "PBEsol": 67.8, "LDA": 67.5}, "steepest_slope_as_a_field_there_and_back_MV_per_cm": {"r²SCAN+rVV10": [12.8, 12.8], "r²SCAN": [13.7, 13.7], "PBEsol": [13.6, 13.6], "LDA": [13.4, 13.4]}, "reversed_state's_energy_meV_per_formula_unit": {"r²SCAN+rVV10": 0.0, "r²SCAN": 0.0, "PBEsol": -0.1, "LDA": -0.1}, "r²SCAN+rVV10": {"anions'_mean_travel_against_the_cations_A": 0.722, "effective_charge_of_an_anion_over_that_travel_e": -2.04, "images": {"charge_switched_uC_per_cm2": [0.0, 9.4, 20.7, 34.1, 50.1, 68.4, 86.7, 102.7, 116.1, 127.4, 136.8], "energy_meV_per_formula_unit": [0.0, 9.4, 32.6, 67.1, 106.3, 125.4, 106.2, 67.1, 32.6, 9.4, 0.0], "largest_force_left_eV_per_A": 0.07}}, "top": {"r²SCAN+rVV10": {"a_b_c_A": [5.305, 4.997, 5.005], "volume_per_cation_site_A3": 33.17, "by_element": {"Ge": {"coordination": 3.5, "bond_A": 2.027, "bader_charge_e": 1.37}, "Zr": {"coordination": 6.1, "bond_A": 2.124, "bader_charge_e": 2.67}, "O": {"coordination": 3.0, "bond_A": 2.11, "bader_charge_e": -1.34}}, "mean_anion_shifts_from_fluorite_A": {"tetragonal_along_a": 0.362, "polar_along_c": 0.616, "antipolar_along_c": 0.616}}, "gap_eV": {"r²SCAN+rVV10": 3.04, "HSE06": 3.77}}}}, "easiest_uniform_route": {"r²SCAN+rVV10": "by the tetragonal structure", "r²SCAN": "by the tetragonal structure", "PBEsol": "by the tetragonal structure", "HSE06": "by the tetragonal structure"}, "lowest_free_path_found": {"search": "PET-MAD relaxed 14 paths, towards 3 reversed states. The one that was kept, by its r²SCAN+rVV10 top, began as the route by the tetragonal structure, taken as a moving front. It has 3 high summits in PET-MAD, of which r²SCAN+rVV10 refined 1.", "barrier_meV_per_formula_unit": {"r²SCAN+rVV10": 28.1, "r²SCAN": 27.4, "PBEsol": 27.1, "LDA": 27.1, "HSE06": 26.9}, "r²SCAN+rVV10": {"barrier_eV_per_cell": 0.9, "barrier_over_the_lowest_uniform_one": 0.84, "rows_of_oxygen_at_the_top": {"under a fifth of the way": 0, "on their way": 0, "over four fifths of the way": 8}}, "top": {"r²SCAN+rVV10": {"a_b_c_A": [5.272, 5.073, 5.088], "volume_per_cation_site_A3": 34.02, "by_element": {"Ge": {"coordination": 3.5, "bond_A": 2.019, "bader_charge_e": 1.33}, "Zr": {"coordination": 6.5, "bond_A": 2.138, "bader_charge_e": 2.69}, "O": {"coordination": 3.3, "bond_A": 2.136, "bader_charge_e": -1.34}}, "mean_anion_shifts_from_fluorite_A": {"tetragonal_along_a": 0.352, "polar_along_c": -0.219, "antipolar_along_c": -0.21}}, "gap_eV": {"r²SCAN+rVV10": 2.97, "HSE06": 3.71}}}, "changes": {"from": "ZrO2 with Ge on 3.12% of the cation sites, stress-free", "the barrier to uniform reversal by the tetragonal structure, in meV per formula unit": {"r²SCAN+rVV10": 11.7, "r²SCAN": 12.7, "PBEsol": 10.8, "HSE06": 12.8, "methods_agree_on_the_sign": "yes"}, "the barrier to uniform reversal with the layers changing roles, in meV per formula unit": {"r²SCAN+rVV10": 18.3, "r²SCAN": 18.1, "PBEsol": 15.4, "LDA": 15.0, "HSE06": 16.4, "methods_agree_on_the_sign": "yes"}, "the barrier to uniform reversal across the cation planes, in meV per formula unit": {"r²SCAN+rVV10": -8.5, "r²SCAN": -11.7, "PBEsol": -8.5, "LDA": -6.3, "HSE06": -14.2, "methods_agree_on_the_sign": "yes"}, "the barrier on the lowest free path found, in meV per formula unit": {"r²SCAN+rVV10": 10.5, "r²SCAN": 11.2, "PBEsol": 7.2, "LDA": 9.1, "HSE06": 11.2, "methods_agree_on_the_sign": "yes", "note": "The two paths lead to different reversed states, by different routes, which the methods can rank differently."}, "the polarisation that reverses by the tetragonal structure, in μC/cm²": {"r²SCAN+rVV10": -1.6, "r²SCAN": -1.6, "PBEsol": -1.4, "LDA": -1.8, "methods_agree_on_the_sign": "yes"}, "the polarisation that reverses across the cation planes, in μC/cm²": {"r²SCAN+rVV10": -2.8, "r²SCAN": -2.8, "PBEsol": -2.9, "LDA": -2.7, "methods_agree_on_the_sign": "yes"}}, "r²SCAN+rVV10_structure_at_the_top_by_the_tetragonal_structure": {"cell_A": [[10.521, 0.0, 0.0], [0.0, 10.166, 0.0], [0.0, 0.0, 10.185]], "fractional_positions": {"Ge": "0.9804 0.9822 0.0080", "Zr": "0.9912 0.0079 0.5305; 0.0083 0.2377 0.2672; 0.0095 0.2409 0.7844; 0.9930 0.5047 0.0275; 0.9922 0.5004 0.5204; 0.0025 0.7567 0.2689; 0.0177 0.7367 0.7701; 0.2596 0.0083 0.2774; 0.2606 0.0071 0.7822; 0.2430 0.2473 0.0298; 0.2346 0.2472 0.5301; 0.2549 0.5090 0.2789; 0.2623 0.5071 0.7825; 0.2412 0.7514 0.0286; 0.2387 0.7501 0.5252; 0.4938 0.0057 0.0300; 0.4871 0.0087 0.5290; 0.5101 0.2473 0.2801; 0.5078 0.2508 0.7779; 0.4891 0.5083 0.0328; 0.4871 0.5075 0.5278; 0.5106 0.7449 0.2837; 0.5140 0.7465 0.7794; 0.7620 0.0000 0.2761; 0.7495 0.0147 0.7718; 0.7395 0.2441 0.0236; 0.7409 0.2485 0.5235; 0.7636 0.5026 0.2794; 0.7640 0.5095 0.7776; 0.7380 0.7404 0.0341; 0.7456 0.7484 0.5303", "O": "0.1590 0.1373 0.1670; 0.1043 0.1165 0.4042; 0.1403 0.1147 0.6568; 0.1024 0.1074 0.9135; 0.0846 0.3635 0.1222; 0.1655 0.3611 0.3751; 0.0746 0.3521 0.6215; 0.1698 0.3505 0.8672; 0.1414 0.6276 0.1519; 0.1036 0.6207 0.4002; 0.1446 0.6182 0.6540; 0.1124 0.6106 0.9014; 0.0837 0.8769 0.1197; 0.1664 0.8582 0.3680; 0.0832 0.8564 0.6197; 0.1691 0.8500 0.8638; 0.4013 0.1396 0.1499; 0.3555 0.1409 0.4021; 0.3903 0.1417 0.6521; 0.3568 0.1396 0.9017; 0.3293 0.4040 0.1200; 0.4186 0.4011 0.3684; 0.3255 0.4017 0.6201; 0.4195 0.4013 0.8718; 0.3926 0.6439 0.1513; 0.3554 0.6393 0.4004; 0.3957 0.6427 0.6512; 0.3603 0.6423 0.9017; 0.3325 0.9026 0.1187; 0.4181 0.8967 0.3739; 0.3301 0.9009 0.6208; 0.4234 0.8992 0.8707; 0.6508 0.1111 0.1475; 0.6057 0.1147 0.3997; 0.6397 0.1214 0.6480; 0.6030 0.1186 0.8982; 0.5794 0.3529 0.1180; 0.6676 0.3558 0.3695; 0.5768 0.3583 0.6189; 0.6700 0.3604 0.8695; 0.6405 0.6095 0.1547; 0.6079 0.6160 0.4055; 0.6466 0.6224 0.6543; 0.6107 0.6174 0.9038; 0.5831 0.8551 0.1260; 0.6672 0.8578 0.3793; 0.5883 0.8674 0.6308; 0.6810 0.8638 0.8820; 0.9094 0.1091 0.1363; 0.8558 0.1390 0.3917; 0.8900 0.1385 0.6447; 0.8484 0.1503 0.8837; 0.8361 0.3809 0.1264; 0.9184 0.3928 0.3695; 0.8242 0.4008 0.6171; 0.9215 0.4049 0.8679; 0.8927 0.6233 0.1511; 0.8549 0.6378 0.3994; 0.8983 0.6328 0.6472; 0.8644 0.6553 0.8966; 0.8366 0.8628 0.1504; 0.9147 0.8935 0.3858; 0.8429 0.8875 0.6462"}}, "notes_on_the_results": {"doubts": ["In r²SCAN+rVV10 and r²SCAN the band with the layers changing roles turns sharply at its highest image, which thus wasn't climbing when the band ended. So that barrier is only that image's height, and may be no saddle's."]}, "run_times": ["tighter r²SCAN+rVV10 relaxations of the phases in our DFT code, 4 runs (95 atoms): 62 to 101 s each on 8 vCPUs (AMD EPYC, Intel Xeon).", "one route's r²SCAN+rVV10 relaxations and elastic bands in our DFT code, with starts and steps from PET-MAD, 3 runs (95 atoms): 987 to 1,204 s each on 8 vCPUs (AMD EPYC).", "a search for paths with PET-MAD, and its r²SCAN+rVV10 saddles in our DFT code, 2 runs (95 atoms): 932 to 1,318 s each on 16 vCPUs (AMD EPYC).", "r²SCAN+rVV10 single points in our DFT code, with a search for lower electronic states and Bader charges (95 atoms): 891 s on 8 vCPUs (AMD EPYC).", "the phases, bands and saddle relaxed again in r²SCAN, in our DFT code, with steps from PET-MAD (95 atoms): 1,550 s on 8 vCPUs (AMD EPYC).", "tighter r²SCAN relaxations of the phases in our DFT code (95 atoms): 162 s on 8 vCPUs (AMD EPYC).", "r²SCAN single points in our DFT code, with a search for lower electronic states (95 atoms): 453 s on 8 vCPUs (AMD EPYC).", "the phases, bands and saddle relaxed again in PBEsol, in our DFT code, with steps from PET-MAD (95 atoms): 1,359 s on 8 vCPUs (AMD EPYC).", "tighter PBEsol relaxations of the phases in our DFT code (95 atoms): 108 s on 8 vCPUs (AMD EPYC).", "PBEsol single points in our DFT code, with a search for lower electronic states (95 atoms): 102 s on 8 vCPUs (AMD EPYC).", "the phases, bands and saddle relaxed again in LDA, in our DFT code, with steps from PET-MAD (95 atoms): 1,385 s on 8 vCPUs (AMD EPYC).", "tighter LDA relaxations of the phases in our DFT code (95 atoms): 96 s on 8 vCPUs (AMD EPYC).", "LDA single points in our DFT code, with a search for lower electronic states (95 atoms): 110 s on 8 vCPUs (AMD EPYC).", "HSE06 single points in our DFT code, with a search for lower electronic states, 2 runs (95 atoms): 12 to 54 s each on one H100.", "r²SCAN+rVV10 single points in our DFT code, with a search for lower electronic states and Berry phases (95 atoms): 1,060 s on 16 vCPUs (AMD EPYC).", "r²SCAN single points in our DFT code, with a search for lower electronic states and Berry phases (95 atoms): 1,275 s on 8 vCPUs (AMD EPYC).", "PBEsol single points in our DFT code, with a search for lower electronic states and Berry phases (95 atoms): 338 s on 8 vCPUs (AMD EPYC).", "LDA single points in our DFT code, with a search for lower electronic states and Berry phases (95 atoms): 307 s on 8 vCPUs (AMD EPYC)."]}